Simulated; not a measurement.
{"formula": "GaSb3Se6", "space_group": "Cmc2_1", "property": "one free layer's structure and bands, and the energy to peel it off the crystal", "method": {"name": "r²SCAN+rVV10, with HSE06 for the gap that is marked so", "program": "dft", "known_error": "In our tests its exfoliation energies lay within the wide scatter of measurements for three crystals and 35% under the one measurement for a fourth, the gaps of 11 monolayers were on average a fifth narrower than tunnelling spectra give on a substrate (which itself narrows them), and the ionisation energies of three dichalcogenides were within 0.15 eV of the usual values on a substrate, so that with the narrow gaps their affinities came out 0.4 to 0.6 eV too large, while wide-gap BN's ionisation energy was 1.5 eV too small. Those tests were all without HSE06."}, "notes": ["The layer's other figures leave out spin–orbit coupling.", "The layer was relaxed with about 14 Å of vacuum between its images, keeping its symmetry, and wasn't tested for distortions or unstable vibrations. Its cell is converged to about 0.3% by its stress, with any steps made between relaxations in fixed cells.", "The space group and the ground state are the bulk crystal's, as are the sizes of the errors in the later notes, though their warnings about the method hold for the layer too.", "The remaining notes are on the crystal's structure and ground state.", "Without spin–orbit coupling, a narrow gap in r²SCAN+rVV10 of a compound of Sb, Te, Hg or Tl can be too wide as well as too narrow."], "caution": "Some of these results are doubtful; see the notes after them.", "structure": {"free_layer": {"layer_group_in_its_standard_setting": "pm2_1n", "cell": {"a": 6.675, "b": 11.754, "gamma": 90.0}, "columns": ["element", "x", "y", "height_Å"], "atoms": [["Ga", 0.5635, 0.5, -0.277], ["Ga", 0.0635, 0.0, 0.277], ["Sb", 0.5681, 0.0, -2.135], ["Sb", 0.2199, 0.3222, -1.837], ["Sb", 0.2199, 0.6778, -1.837], ["Sb", 0.7199, 0.1777, 1.837], ["Sb", 0.7199, 0.8223, 1.837], ["Sb", 0.0681, 0.5, 2.135], ["Se", 0.357, 0.1601, -3.284], ["Se", 0.357, 0.8398, -3.284], ["Se", 0.4754, 0.5, -2.63], ["Se", 0.9012, 0.1723, -0.485], ["Se", 0.9012, 0.8277, -0.485], ["Se", 0.9189, 0.5, -0.23], ["Se", 0.4189, 0.0, 0.23], ["Se", 0.4012, 0.3277, 0.485], ["Se", 0.4012, 0.6723, 0.485], ["Se", 0.9754, 0.0, 2.63], ["Se", 0.857, 0.3398, 3.284], ["Se", 0.857, 0.6602, 3.284]], "relaxed_in": "r²SCAN+rVV10"}, "bulk_crystal": {"cell": {"a": 11.62, "b": 14.452, "c": 6.883}, "sites": [["Ga", "4a", 0, 0.2196, 0], ["Sb", "4a", 0, 0.3778, 0.4653], ["Sb", "8b", 0.183, 0.1179, 0.3531], ["Se", "4a", 0, 0.0589, 0.1141], ["Se", "4a", 0, 0.2196, 0.6533], ["Se", "8b", 0.1601, 0.4689, 0.6633], ["Se", "8b", 0.171, 0.2765, 0.1615]], "relaxed_in": "r²SCAN+rVV10", "starting_structure": "a calculated one from the Alexandria database"}}, "values": {"exfoliation_energy_meV_per_Å2": 22.2, "exfoliation_energy_meV_per_atom": 89, "exfoliation_energy_without_relaxing_the_layer_meV_per_Å2": 26.8, "exfoliation_energy_from_a_better_stacking_meV_per_Å2": 22.9, "layer_band_gap_eV": 1.38, "layer_gap_is_direct": true, "layer_valence_top_at": "Γ", "layer_conduction_bottom_at": "Γ", "layer_band_gap_hse06_eV": 1.78, "layer_band_gap_with_spin_orbit_eV": 1.34, "layer_ionisation_energy_eV": 5.72, "layer_electron_affinity_eV": 4.33, "layer_magnetic_order": "none", "layer_thickness_between_outermost_nuclei_Å": 6.57, "layer_strain_when_freed_percent": {"least": -3.0, "greatest": 1.1}, "layer_spacing_in_the_crystal_Å": 7.23, "shortest_contact_between_layers_Å": 3.54}, "ground_state": {"method": "r²SCAN+rVV10", "program": "dft", "energy_above_hull_meV_per_atom": 91, "magnetic_order": "none"}, "notes_on_the_results": {"notes": ["By an estimate from runs of rigid layers, the crystal would gain 0.7 meV/Å² by sliding its layers to another stacking.", "Where the edges lie is less sure than the gap, since other valleys may come close.", "In HSE06, by the DFT code, at the same positions and without spin–orbit coupling, the layer's gap is 1.78 eV, direct or nearly so. The crystal's gap in HSE06 is 1.46 eV.", "In the DFT code's r²SCAN+rVV10, the layer's gap is 1.34 eV with spin–orbit coupling and 1.38 eV without.", "The shortest contact between the crystal's layers is Sb–Se, which may be partly a chemical bond, unlike those in the van der Waals crystals of our tests."]}, "run_times": {"this_property": ["r²SCAN+rVV10 single point, 11 runs (20 atoms): from 40 s (8 k-points, cell with vacuum) to 65 s (32 k-points) on 4 vCPUs (Intel Xeon), summing to 10 min.", "r²SCAN+rVV10 single point, 67 runs (20 atoms, 32 k-points): 10 to 44 s each on 16 vCPUs, summing to 24 min.", "r²SCAN+rVV10 relaxation in a fixed cell, 6 runs (20 atoms, 8 k-points, cell with vacuum): from 27 s (7 steps) to 48 s (10 steps) on 16 vCPUs (Intel Xeon), summing to 3.7 min.", "r²SCAN+rVV10 single point with band energies, 4 runs (20 atoms, cell with vacuum): from 15 s (6 k-points, bands at 9 k-points) to 39 s (8 k-points, bands at 27 k-points) on 16 vCPUs, summing to 1.8 min.", "HSE06 single point with band energies, 2 runs (20 atoms): 46 s (4 k-points, bands at 1 k-point, cell with vacuum) and 79 s (36 k-points, bands at 3 k-points) on 32 vCPUs (Intel Xeon).", "r²SCAN+rVV10+SOC single point with band energies (20 atoms, 6 k-points, bands at 13 k-points, cell with vacuum): 1.8 min on 16 vCPUs (Intel Xeon).", "Together these used 10 vCPU-hours."]}}